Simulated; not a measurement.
{"formula": "LuHO", "space_group": "F-43m", "property": "band gap", "method": {"name": "HSE06, without phonons or spin–orbit coupling, but for the values that name the coupling", "program": "dft", "known_error": "In our tests on crystals other than halides to which it gave 4 to 6 eV, HSE06 missed 14 measured band gaps by 0.4 eV on average, nearly always too narrow, and 28 edges of absorption by as much, either way."}, "notes": ["HSE06's band edges were sought on its k-mesh, at points where the ground state's bands lie at or near their edges, and where its own levels pointed to a narrower gap. So a place that symmetry doesn't fix is usually taken from those bands, and is only rough.", "Coordinates of k are in the reciprocal axes of the conventional cell."], "values": {"band_gap_eV": 5.04, "gap_type": "indirect", "valence_top_at": "near k = (0.4, 0.4, 0.4)", "conduction_bottom_at": "near k = (0.51, 0, 0)", "least_direct_gap_eV": 5.6, "least_direct_gap_at": "near k = (0.51, 0, 0)", "band_gap_with_spin_orbit_eV": 4.98}, "structure": {"cell": {"a": 5.143}, "sites": [["Lu", "4a", 0, 0, 0], ["O", "4c", 0.25, 0.25, 0.25], ["H", "4d", 0.75, 0.75, 0.75]], "relaxed_in": "r²SCAN", "starting_structure": "a calculated one from the Alexandria database"}, "ground_state": {"method": "r²SCAN", "program": "dft", "energy_above_hull_meV_per_atom": 0, "band_gap_eV": 4.08, "magnetic_order": "none"}, "notes_on_the_results": {"notes": ["The gap with spin–orbit coupling is HSE06's, less the 0.06 eV that the coupling takes from the gap in r²SCAN on this structure."]}, "run_times": {"this_property": ["HSE06 single point with band energies (3 atoms, 5×5×5 k-mesh, bands at 5 k-points): 4 s on 16 vCPUs (Intel Xeon).", "r²SCAN+SOC single point with band energies (3 atoms, 7×7×7 k-mesh, with a search for the band edges over many further k-points): 5 s on 4 vCPUs (AMD EPYC).", "Together these used 84 vCPU-seconds.", "Of these, the runs added for a study of the band edges with spin–orbit coupling (methods run: r²SCAN+SOC) used 20 vCPU-seconds.", "A calculation may also rest on runs that weren't added for it."]}}